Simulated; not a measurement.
{"formula": "W3Te4Se2", "space_group": "P3m1", "property": "effective masses", "method": {"name": "r²SCAN+rVV10 without spin–orbit coupling or phonons, as the bare bands' conductivity masses, averaged over each edge's carriers at 300 K", "program": "The DFT code and BoltzTraP2 26.3.1"}, "notes": ["A carrier's mass is the harmonic mean over directions.", "The distance to the next band is the least at one k-point, among the states within 0.1 eV of the edge.", "Spin–orbit coupling on its heavy atoms can change the masses markedly.", "Values are capped at 50 mₑ. A heavier mass is only rough, and the interpolation's noise can make it far too light.", "The remaining notes are on the crystal's structure and ground state.", "The ground state's two gaps alone don't show whether spin–orbit coupling has inverted the bands.", "With spin–orbit coupling a gap in r²SCAN+rVV10 is usually too narrow, unless the bands are inverted, so it needn't be nearer the real one than the gap without."], "caution": "Some of these results are doubtful; see the notes after them.", "structure": {"cell": {"a": 3.451, "c": 21.485}, "sites": [["W", "1a", 0, 0, 0], ["W", "1a", 0, 0, 0.348], ["W", "1b", "1/3", "2/3", 0.6652], ["Te", "1a", 0, 0, 0.5798], ["Te", "1a", 0, 0, 0.7506], ["Te", "1b", "1/3", "2/3", 0.0853], ["Te", "1b", "1/3", "2/3", 0.9146], ["Se", "1b", "1/3", "2/3", 0.2729], ["Se", "1b", "1/3", "2/3", 0.4232]], "relaxed_in": "r²SCAN+rVV10", "starting_structure": "a calculated one from the Alexandria database"}, "values": {"electron_mass_mₑ": 0.46, "electron_masses_by_direction_mₑ": {"in the ab plane": 0.31, "along c": "over 50"}, "electron_density_of_states_mass_mₑ": 1.1, "effective_density_of_conduction_states_at_300_K_per_cm3": 3e+19, "conduction_bottom_at": "H", "distance_to_the_next_conduction_band_eV": 0.95, "hole_mass_mₑ": 0.78, "hole_masses_by_direction_mₑ": {"in the ab plane": 0.52, "along c": "over 50"}, "hole_density_of_states_mass_mₑ": 1.4, "effective_density_of_valence_states_at_300_K_per_cm3": 4.2e+19, "valence_top_at": "H", "distance_to_the_next_valence_band_eV": 0.13}, "ground_state": {"method": "r²SCAN+rVV10", "program": "dft", "energy_above_hull_meV_per_atom": 61, "magnetic_order": "none"}, "notes_on_the_results": {"notes": ["Electrons, whose edge lies at H: 0.31 mₑ in the ab plane and over 100000 along c, with a harmonic mean of 0.46. Their density-of-states mass, with all bands and valleys, is 1.12 mₑ. At the edge's own wavevector, the next band lies 1.01 eV higher. Among the states within 0.1 eV of the edge, that vertical distance falls to about 0.95 eV.", "Holes, whose edge lies at H: 0.52 mₑ in the ab plane and 69 along c, with a harmonic mean of 0.78. Their density-of-states mass, with all bands and valleys, is 1.42 mₑ. At the edge's own wavevector, the next band lies 0.15 eV lower. Among the states within 0.1 eV of the edge, that vertical distance falls to about 0.13 eV.", "The remaining notes are on the crystal's structure and ground state.", "In r²SCAN+rVV10, a gap as narrow as this crystal's is often half the real one, or less."], "on_the_method": {"known_error": "Spin–orbit coupling takes much of this crystal's gap, so these masses can be far off, which our tests don't cover."}}, "run_times": {"this_property": ["r²SCAN+rVV10 single point with band energies, 3 runs (9 atoms, 144 k-points): from 19 s (bands at 1 k-point) to 36 s (bands at 38 k-points) on 4 vCPUs (AMD EPYC), summing to 85 s.", "r²SCAN+rVV10 single point with band energies, 4 runs (9 atoms, 144 k-points): from 13 s (bands at 76 k-points) to 30 s (bands at 320 k-points) on 16 vCPUs (AMD EPYC), summing to 86 s.", "BoltzTraP2, band interpolation and Boltzmann transport (9 atoms, 3 bands, 176 irreducible k-points): 11 s on 4 vCPUs (Intel Xeon).", "Together these used 29 vCPU-minutes."]}}